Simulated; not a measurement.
{"formula": "BaAu2Sn2", "space_group": "P4/nmm", "property": "electron–phonon coupling and superconductivity", "method": {"name": "An attempt at harmonic phonons and their coupling to the electrons by linear response in PBEsol, with spin–orbit coupling", "program": "dft", "known_error": "In our tests on 11 heavy superconductors it gave 0.4 to 3.4 times the measured transition temperatures, and typically 0.8 times."}, "notes": ["The second relaxation has no spin–orbit coupling.", "It's in PBEsol since we don't run r²SCAN's linear response with spin–orbit coupling."], "caution": "The crystal's structure or ground state is in some doubt; see the notes after the results.", "values": {"electron_phonon_coupling_lambda": null, "superconducting_temperature_K": null}, "structure": {"origin_choice": 2, "cell": {"a": 4.844, "c": 11.214}, "sites": [["Ba", "2c", 0.25, 0.25, 0.2421], ["Au", "2a", 0.75, 0.25, 0], ["Au", "2c", 0.25, 0.25, 0.6303], ["Sn", "2b", 0.75, 0.25, 0.5], ["Sn", "2c", 0.25, 0.25, 0.876]], "relaxed_in": "r²SCAN", "starting_structure": "a measured one from the Crystallography Open Database"}, "ground_state": {"method": "r²SCAN", "program": "dft", "energy_above_hull_meV_per_atom": 0, "magnetic_order": "none"}, "notes_on_the_results": {"notes": ["No value is given. In PBEsol it has an imaginary harmonic phonon, of 2.6i meV at Γ. The crystal may distort, or be held by its atoms' own motion, or the functional may be wrong. A mode this small can also come from too few k-points. Over the two modes of that frequency, Au has 55% of the atoms' mean square displacement and Sn 42%. That displacement is 100% in the plane of a and b. Of the mean square motion between Au and its nearest neighbours (Sn), nearly all is across the bonds. For the linear response, the crystal was first relaxed again in PBEsol, where its volume is 3.0% smaller.", "The remaining notes are on the crystal's structure and ground state.", "Learned potentials relaxed some other structures of this formula and put them higher, and DFT didn't calculate them, so one may still be lower."]}, "run_times": {"this_property": ["PBEsol single point, 2 runs (10 atoms): 8 s (32 k-points) and 19 s (384 k-points) on 4 vCPUs (AMD EPYC).", "PBEsol relaxation (10 atoms, 144 k-points, 5 steps): 21 s on 4 vCPUs (AMD EPYC).", "PBEsol+SOC DFPT electron–phonon coupling with its ground state, Boltzmann resistivity and Eliashberg equations, stopped early after an imaginary phonon (10 atoms, 243 k-points, 9-point q-mesh): 11 min on 60 vCPUs (Intel Xeon).", "Together these used 11 vCPU-hours."]}}